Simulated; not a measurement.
{"formula": "NiSn2F6", "space_group": "C2/c", "property": "electric field gradients and quadrupole couplings", "method": {"name": "r²SCAN+U (U = 2.4 eV on Ni)", "program": "our DFT code", "known_error": "In our tests on 74 crystals, none a known magnet or with a U, 83 quadrupole couplings lay typically 10% from the measured ones, but small ones can be far off, and in four salts with nearly degenerate d orbitals Fe's Mössbauer splittings were mostly 1.6 to 3 times too large."}, "notes": ["The gradients are for atoms at rest. Vzz is the tensor's principal value of largest size. A coupling is the size of eQVzz/h, for the isotope's tabulated quadrupole moment Q (Stone, IAEA, INDC(NDS)-0833, 2021). A site's number counts its element's sites in the structure's order.", "Spin–orbit coupling is left out, which can move the gradients at and beside Sn. In our tests it moved some heavy elements' by next to nothing, and Bi's in Bi₂Se₃ by over half.", "The gradient at Ni is less sure than the known error says. In our repeats of gradients over 0.3 × 10²¹ V/m² that passed our other checks, our DFT code's and VASP's sizes differed by over a quarter at 17 of 48 sites of Ni and 12 of 44 of Ir, against 4% of all others.", "The gradients are those of the magnetic state, whose order, uneven filling of the orbitals or slight distortion can give a site a gradient or an asymmetry that the structure's symmetry forbids. Where it makes a site's atoms differ, the largest is given. An NQR line leaves out the hyperfine field of that order, which would split it.", "The remaining notes are on the crystal's structure and ground state.", "In our tests on five chlorides and bromides, the gap in r²SCAN with a U was up to 1.5 eV too narrow. We have tested no fluoride, whose gap may be several eV too narrow.", "r²SCAN+U can choose the wrong magnetic order, or give one to a crystal that really has none."], "values": {"sites": {"Ni": {"Vzz_1e21_V_per_m2": -0.61, "asymmetry": 0.41, "Vzz_axis": "towards a neighbouring F", "isotope": "61Ni", "quadrupole_coupling_size_MHz": 2.37, "highest_NQR_line_MHz": 1.22}, "Sn": {"Vzz_1e21_V_per_m2": -19.1, "asymmetry": 0.45}, "F1": {"Vzz_1e21_V_per_m2": 6.82, "asymmetry": 0.35}, "F2": {"Vzz_1e21_V_per_m2": -7.54, "asymmetry": 0.19}, "F3": {"Vzz_1e21_V_per_m2": 10.4, "asymmetry": 0.1}}}, "structure": {"cell": {"a": 9.562, "b": 11.498, "c": 5.409, "beta": 105.03}, "sites": [["Ni", "4e", 0, 0.0676, 0.25], ["Sn", "8f", 0.157, 0.3727, 0.1206], ["F", "8f", 0.0957, 0.389, 0.4669], ["F", "8f", 0.118, 0.0561, 0.6174], ["F", "8f", 0.1282, 0.1933, 0.175]], "relaxed_in": "r²SCAN+U (U = 2.4 eV on Ni)", "starting_structure": "a calculated one from the Alexandria database"}, "ground_state": {"method": "r²SCAN+U", "program": "our DFT code", "energy_above_hull_meV_per_atom": 78, "magnetic_order": "antiferromagnetic"}, "notes_on_the_results": {"notes": ["By Löwdin's projections, Ni's d orbitals hold 8.18 electrons, and dxy + dx²−y² − (dxz + dyz)/2 − dz² is 0.00, with z along the axis of Vzz. These counts move charge from anions to cations, so they compare only between sites with like neighbours, and to about 0.03 electron. A positive imbalance makes Vzz more positive, but uneven p orbitals, which aren't counted, often outweigh it."]}, "run_times": {"this_property": ["Our DFT code, r²SCAN+U single point with electric field gradients (18 atoms, 144 k-points, spin-polarised): 47 s on 16 vCPUs (AMD EPYC).", "Our DFT code, r²SCAN+U single point (18 atoms, 144 k-points, spin-polarised): 56 s on 16 vCPUs (AMD EPYC).", "Together these used 27 vCPU-minutes."]}}